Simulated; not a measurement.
{"formula": "AgBiCr2O8", "space_group": "I-4", "property": "surface energy and band edges", "of": {"face": "(1 0 1)", "terminations": ["Bi, with O at 0.22 Å beneath it as cut", "Ag, with O at 0.21 Å beneath it as cut"]}, "method": {"name": "r²SCAN on a slab", "program": "dft"}, "notes": ["The cut breaks 9.3 Ag–O (2.49 to 2.50 Å) and 9.3 Bi–O (2.45 to 2.46 Å) bonds per nm², for the two new faces together.", "The slab's two sides differ, so its energy and stress are their means, and any pair of numbers is in the order of the terminations.", "The slab is bare and stoichiometric. A learned potential (PET-OMat) chose its cut.", "The values leave out spin–orbit coupling.", "The remaining notes are on the crystal's structure and ground state.", "The gap in r²SCAN is typically 20 to 30% too narrow, by our tests.", "With spin–orbit coupling a gap in r²SCAN is usually too narrow, so it needn't be nearer the real one than the gap without."], "caution": "Some of these results are doubtful; see the notes after them.", "values": {"mean_surface_energy_J_per_m2": null, "ionisation_energy_eV": null, "electron_affinity_eV": null}, "structure": {"cell": {"a": 5.069, "c": 11.626}, "sites": [["Ag", "2a", 0, 0, 0], ["Bi", "2c", 0, 0.5, 0.25], ["Cr", "2b", 0, 0, 0.5], ["Cr", "2d", 0, 0.5, 0.75], ["O", "8g", 0.1232, 0.2398, 0.4201], ["O", "8g", 0.1295, 0.7435, 0.8259]], "relaxed_in": "r²SCAN", "starting_structure": "a measured one from the Crystallography Open Database", "slab": {"atoms": 60, "thickness_A": 23.2, "surface_cell": {"a": 5.07, "b": 6.83, "gamma": 111.8}}}, "ground_state": {"method": "r²SCAN", "program": "dft", "energy_above_hull_meV_per_atom": 0, "magnetic_order": "none"}, "notes_on_the_results": {"notes": ["As cut, the slab has an electric field inside, from a polar cut or from charge that passes between its sides, and it wasn't relaxed. Another termination of this face needn't have one. Such a field tilts a slab's levels, and makes its energy depend on its thickness. So its figures are unreliable, and none is given as a value."], "on_the_method": {"known_error": "None applies, since it gives no value."}}, "run_times": {"this_property": ["The learned potential PET-OMat, first guess at the structure, which DFT may not use (12 atoms): 11 s on 4 vCPUs (AMD EPYC).", "The learned potential PET-OMat, screening and relaxations of candidate slabs, 5 runs (at most 128 atoms): from 95 s (1 face) to 14 min (13 faces) on 16 vCPUs, summing to 25 min.", "r²SCAN single point, 16 runs: from 25 s (48 atoms, 9 k-points, cell with vacuum) to 6.3 min (96 atoms, 48 k-points, cell with vacuum) on 16 vCPUs (AMD EPYC), summing to 27 min.", "r²SCAN single point, 7 runs: from 11 s (12 atoms, 63 k-points) to 58 s (36 atoms, 16 k-points, cell with vacuum) on 4 vCPUs (AMD EPYC), summing to 2.9 min.", "r²SCAN relaxation in a fixed cell, 2 runs (9 k-points, cell with vacuum): 51 s (48 atoms, 6 steps) and 1.7 min (72 atoms, 8 steps) on 16 vCPUs (AMD EPYC).", "r²SCAN single point with band energies (72 atoms, 9 k-points, bands at 20 k-points, cell with vacuum): 77 s on 16 vCPUs (AMD EPYC).", "r²SCAN single point with band energies, 2 runs (12 atoms, bands at 1 k-point): 9 s (75 k-points) and 9 s (4×4×4 k-mesh) on 4 vCPUs (AMD EPYC).", "HSE06 single point with band energies (12 atoms, 75 k-points, bands at 5 k-points): 26 s on 16 vCPUs (AMD EPYC).", "HSE06 single point (48 atoms, 4 k-points, cell with vacuum): 13 min on 16 vCPUs (AMD EPYC).", "Together these used 19 vCPU-hours.", "These runs were for 6 cuts of its faces together."]}}